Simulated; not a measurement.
{"formula": "Ti3O5", "space_group": "Cmcm", "property": "a calculation that gave no result", "of": {"calculation": "a search for hops in a learned potential", "settings": {"ion": "O", "by": "interstitial"}}, "method": {"name": "a search for hops in a learned potential, for the crystal as relaxed in r²SCAN+U (U = 1.4 eV on Ti)", "program": "UPET 0.3.1, and the DFT code"}, "notes": ["The remaining notes are on the crystal's structure and ground state.", "r²SCAN+U can choose the wrong magnetic order, or give one to a crystal that really has none.", "A U can give moments to a compound with one d electron that really has none, as it does the metal SrVO₃, and VO₂, whose ions really pair."], "caution": "The crystal's structure or ground state is in some doubt; see the notes after the results.", "structure": {"cell": {"a": 3.76, "b": 9.893, "c": 10.068}, "sites": [["Ti", "4c", 0, 0.2018, 0.25], ["Ti", "8f", 0, 0.1275, 0.5601], ["O", "4c", 0, 0.7815, 0.25], ["O", "8f", 0, 0.0531, 0.1209], ["O", "8f", 0, 0.3188, 0.065]], "relaxed_in": "r²SCAN+U (U = 1.4 eV on Ti)", "starting_structure": "a calculated one from the Materials Project"}, "ground_state": {"method": "r²SCAN+U", "program": "dft", "energy_above_hull_meV_per_atom": 11, "magnetic_order": "antiferromagnetic"}, "notes_on_the_results": {"notes": ["No barrier is given for interstitial O, since the search in the learned potential failed to reach the saddle of a hop that may decide the barrier. So DFT had no sound path to calculate. The search ran in the learned potential PET-OMat, in a supercell of 64 atoms that repeats every 7.5 Å, with the crystal's lattice held. The interstitial and its saddles were then relaxed again in a cell of 256 atoms (14.6 Å), whose energies are given. The potential has no notion of charge. The interstitial can rest in several forms. Form A is at (0.18, 0.41, 0.25), with 3 Ti at 1.97 to 2.01 Å and 5 O at 2.35 to 2.50 Å. Form B, which is 0.20 eV higher, is spread out, with 3 O atoms off their sites in place of 2, whose sites span 2.60 Å. Form C, which is 0.26 eV higher, is a pair of O atoms 2.24 Å apart that share one O2 site. Energies are counted from the interstitial's lowest form. The interstitial's lowest hops are one from form A to form B, in which 2 atoms move together, by 0.81 and 0.81 Å, with its saddle at 0.34 eV; one from form B to form C, in which 2 atoms move together, by 1.46 and 0.81 Å, at 0.40 eV; one from form A to form C, in which 2 atoms move together, by 1.89 and 1.12 Å, at 0.40 eV; one from form A to form A, of 2.41 Å along a, at 0.49 eV; one from form A to form B, in which 4 atoms move together, by 3.13, 1.75, 0.81 and 0.81 Å, at 0.51 eV. Of 40 candidate hops, 15 were followed to a saddle. As the potential relaxes them, without DFT, the hops that it followed to a saddle cross the crystal in the ab plane at 0.51 eV, which is at best an upper limit. That figure doesn't count as a value. Halfway along, and roughly relaxed by the potential in the smaller cell, one hop whose saddle wasn't reached lies at 0.30 eV. The search broke down there, so that is no result. Its band had its highest image at 12.05 eV when given up, which is no result either. Every barrier, place, length and energy here, but the perfect crystal's, comes from structures that the learned potential relaxed and DFT didn't. Fixed settings of the search for hops, unless a run says otherwise: BFGS relaxes the defect's forms to 0.015 eV/Å or for 150 steps, whichever comes first. Each hop is first relaxed halfway along, in up to 5 of the roomiest ways past the atoms in between. Only hops that may bear on a barrier, and a few more, get a band, by one of those ways. Another way gets one only if its middle lies below that band's top, so a lower way can be missed. A band starts with 5 to 9 images between its ends, and has springs of 1 eV/Å² and the improved tangent. FIRE moves it to 0.3 eV/Å or for 25 steps, and then, with its top image climbing and looser limits for the others, to 0.04 eV/Å or for 80 steps. A band that passes a resting place is split there. A top image that hasn't settled is then moved on its own, by BFGS. A hop is given up if its ends relax to other places, if over 0.12 eV/Å is left on its top image, or if an atom jumps over 2.2 Å between images. In a larger cell BFGS relaxes each form and saddle to 0.01 eV/Å or for 110 steps, with a saddle kept from moving along its band. Any band still running 120 minutes into the search is stopped, and so is any relaxation at 180 minutes. Within one search, any second potential only recalculates the energies, with no atom moved, and its figures aren't given here.", "The remaining notes are on the crystal's structure and ground state.", "The crystal lies 11 meV per atom above another structure of this formula, one from our own calculations in space group Cmc2_1."]}, "run_times": {"this_calculation": ["The learned potential PET-OMat, relaxations and nudged elastic bands for an interstitial's hops, then single points of the smaller cell in MACE-MPA-0 (65 atoms, at least 15 paths, minima and saddles relaxed again with 257 atoms): 63 min on 16 vCPUs (Intel Xeon)."]}}